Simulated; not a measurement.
{"formula": "Cr3C2", "space_group": "Cmcm", "property": "altermagnetism and spin splitting", "method": {"name": "r²SCAN", "program": "dft", "known_error": "Its classing of a given order agreed with a second analysis for all 137 antiferromagnets in our tests, so it is as sure as the calculated order and structure."}, "notes": ["The remaining notes are on the crystal's structure and ground state.", "A real form can lie above another if it is made at high pressure or temperature. DFT can also misrank two forms, as r²SCAN puts rutile above anatase, and hcp Co above bcc.", "r²SCAN puts the magnetic metals Cr, Fe and Co too low in energy beside many of their compounds, so one that has been made can seem unstable, most of all where that element is among its competing phases.", "r²SCAN can give a metal moments that are too large, or that the real one lacks, and can choose the wrong order."], "values": {"is_altermagnet": false, "largest_spin_moment_within_a_sphere_μB": 1.16}, "structure": {"cell": {"a": 2.823, "b": 9.227, "c": 7.023}, "sites": [["Cr", "4c", 0, 0.102, 0.25], ["Cr", "8f", 0, 0.36, 0.0694], ["C", "4a", 0, 0, 0], ["C", "4c", 0, 0.7458, 0.25]], "relaxed_in": "r²SCAN", "starting_structure": "a calculated one from the Materials Project"}, "ground_state": {"method": "r²SCAN", "program": "dft", "energy_above_hull_meV_per_atom": 26, "magnetic_order": "antiferromagnetic"}, "notes_on_the_results": {"notes": ["In the calculated order, spins are parallel out to 2.54 Å, and opposed in all of the Cr2–Cr2 pairs at 2.66 Å and in all of the Cr1–Cr2 pairs at 2.67 Å. An element's sites are numbered as they come in the structure. The real crystal's pattern can be another.", "It isn't an altermagnet, since a translation takes one spin's atoms to the other's, which makes the two spins' bands the same at every k-point. None of the orders that were searched is one.", "The remaining notes are on the crystal's structure and ground state.", "The crystal lies 26 meV per atom above another structure of this formula, a measured one (COD 9009906) in space group Pnma."]}}